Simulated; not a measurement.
{"formula": "Rb3Ca2PaS6", "space_group": "C2/m", "property": "electric field gradients and quadrupole couplings", "method": {"name": "r²SCAN+rVV10", "program": "dft", "known_error": "In our tests on 74 crystals, 83 quadrupole couplings of various elements lay typically 10% from the measured ones, and within 25% four times in five, though small ones can be far off."}, "notes": ["The gradients are for atoms at rest. Vzz is the tensor's principal value of largest size. A coupling is the size of eQVzz/h, for the isotope's tabulated quadrupole moment Q (Stone, IAEA, INDC(NDS)-0833, 2021). A site's number counts its element's sites in the structure's order. The gradients are calculated with harder PAW data than usual, which can change the gradients at elements other than Pa by about a tenth.", "Spin–orbit coupling is left out, which can move the gradients at and beside Pa. In our tests it moved some heavy elements' by next to nothing, and Bi's in Bi₂Se₃ by over half.", "The remaining notes are on the crystal's structure and ground state.", "Few compounds of Pa have been made, so a missing competing phase is likelier than usual.", "The gap in r²SCAN+rVV10 is typically 20 to 30% too narrow, by our tests.", "With spin–orbit coupling a gap in r²SCAN+rVV10 is usually too narrow, so it needn't be nearer the real one than the gap without."], "values": {"sites": {"Rb1": {"Vzz_1e21_V_per_m2": -7.1, "asymmetry": 0.04, "isotope": "87Rb", "quadrupole_coupling_size_MHz": 22.9, "highest_NQR_line_MHz": 11.5}, "Rb2": {"Vzz_1e21_V_per_m2": -6.58, "asymmetry": 0.03, "isotope": "87Rb", "quadrupole_coupling_size_MHz": 21.3, "highest_NQR_line_MHz": 10.6}, "Ca": {"Vzz_1e21_V_per_m2": 1.01, "asymmetry": 0.16, "isotope": "43Ca", "quadrupole_coupling_size_MHz": 0.998, "highest_NQR_line_MHz": 0.213}, "Pa": {"Vzz_1e21_V_per_m2": 9.67, "asymmetry": 0.09, "Vzz_axis": "at 56° to its shortest bond (to S)"}, "S1": {"Vzz_1e21_V_per_m2": -0.118, "asymmetry": 0.01, "isotope": "33S", "quadrupole_coupling_size_MHz": 0.197, "highest_NQR_line_MHz": 0.099}, "S2": {"Vzz_1e21_V_per_m2": 0.128, "asymmetry": 0.62, "isotope": "33S", "quadrupole_coupling_size_MHz": 0.214, "highest_NQR_line_MHz": 0.114}}}, "structure": {"cell": {"a": 7.111, "b": 12.304, "c": 7.938, "beta": 107.28}, "sites": [["Rb", "2a", 0, 0, 0], ["Rb", "4g", 0, 0.3265, 0], ["Ca", "4h", 0, 0.166, 0.5], ["Pa", "2d", 0, 0.5, 0.5], ["S", "4i", 0.2533, 0, 0.6967], ["S", "8j", 0.2213, 0.3433, 0.694]], "relaxed_in": "r²SCAN+rVV10", "starting_structure": "a calculated one from the Alexandria database"}, "ground_state": {"method": "r²SCAN+rVV10", "program": "dft", "energy_above_hull_meV_per_atom": 0, "magnetic_order": "none"}, "run_times": {"this_property": ["r²SCAN+rVV10 single point with electric field gradients (12 atoms, 135 k-points, 800 eV cutoff): 27 s on 16 vCPUs (AMD EPYC)."]}}